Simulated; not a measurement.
{"material": "amorphous Hf₇₀Y₃₀ oxide", "nominal_atomic_percent": {"Hf": 24.56, "O": 64.91, "Y": 10.53}, "how_its_cells_were_made": "The learned potential PET-MAD-S 1.6 cooled 6 melts of about 98 atoms (starting temperature 4300 to 4500 K) at 95 to 290 K/ps, with its pressure corrected to DFT's, to 45% of their starting temperature, and then to 300 K in a few ps. VASP, in r²SCAN+rVV10 without spin, then relaxed each glass's atoms and volume at 0 K. Springs kept the hot anions from pairing. So fast a quench leaves more disorder than a real glass has, and the composition may really crystallise or unmix.", "cell": "Number 2 of 6. One cell's values scatter about the glass's.", "atoms_in_the_cell": {"Hf": 24, "O": 63, "Y": 10}, "structure": {"method": "A learned potential's quench, last relaxed in r²SCAN+rVV10 by our DFT code.", "cubic_cell_side_angstrom": 10.823, "positions_angstrom": {"Hf": [[10.15, 0.17, 3.65], [4.92, 2.19, 5.13], [8.06, 6.78, 4.2], [0.08, 7.6, 5.14], [10.55, 8.8, 1.32], [2.87, 4.2, 7.51], [10.44, 4.83, 6.62], [5.38, 7.16, 2.46], [2.64, 8.85, 0.0], [3.23, 5.6, 4.11], [0.08, 6.74, 9.12], [7.95, 6.79, 0.65], [5.64, 5.39, 6.35], [8.12, 4.05, 8.99], [2.36, 8.65, 3.18], [5.35, 6.37, 9.5], [8.38, 1.12, 0.59], [7.34, 0.92, 8.13], [3.4, 3.57, 1.75], [8.01, 2.35, 5.41], [2.29, 10.44, 5.88], [0.65, 3.55, 9.86], [10.2, 10.16, 8.79], [0.27, 1.86, 7.08]], "O": [[5.79, 5.95, 0.54], [8.13, 4.82, 0.08], [3.77, 3.48, 4.05], [7.25, 5.93, 2.55], [6.63, 3.28, 4.42], [5.11, 2.68, 1.4], [2.85, 1.7, 2.35], [7.25, 9.72, 7.3], [1.77, 7.82, 9.22], [3.62, 9.82, 7.25], [5.41, 0.6, 3.97], [1.33, 3.7, 6.14], [7.7, 2.24, 9.81], [3.7, 5.47, 8.81], [10.44, 1.92, 10.56], [5.42, 7.14, 7.33], [9.92, 8.38, 8.13], [1.12, 0.1, 7.79], [9.49, 10.49, 1.74], [0.57, 0.74, 5.29], [9.87, 3.03, 5.57], [4.36, 8.2, 9.76], [6.58, 8.13, 3.96], [4.71, 3.55, 6.8], [0.45, 9.85, 10.44], [1.12, 5.03, 8.4], [5.32, 5.69, 4.43], [3.88, 7.55, 3.87], [1.97, 2.52, 8.43], [9.43, 7.23, 2.35], [1.71, 4.31, 2.96], [6.49, 5.03, 8.44], [8.32, 2.43, 2.0], [9.72, 7.62, 10.68], [1.63, 9.88, 1.69], [1.82, 8.52, 5.72], [0.23, 1.62, 2.77], [2.2, 3.14, 0.22], [7.56, 5.93, 5.95], [7.68, 2.93, 7.3], [6.6, 0.24, 0.93], [0.19, 9.13, 3.59], [9.42, 0.8, 7.49], [3.3, 5.74, 6.18], [1.45, 6.77, 3.81], [0.46, 6.67, 6.85], [0.15, 5.26, 10.76], [2.93, 10.33, 4.02], [6.71, 8.26, 1.27], [5.61, 0.49, 9.01], [3.99, 8.75, 1.65], [1.4, 7.52, 1.29], [9.96, 5.78, 4.73], [8.44, 0.53, 4.57], [3.14, 10.8, 10.54], [3.18, 1.49, 6.02], [9.26, 5.7, 8.19], [10.13, 3.31, 8.21], [8.96, 8.28, 5.31], [8.38, 10.49, 9.7], [3.97, 5.51, 2.18], [7.18, 7.51, 9.6], [6.42, 1.16, 6.25]], "Y": [[0.32, 5.72, 2.12], [4.64, 0.42, 1.99], [7.89, 7.62, 7.49], [6.82, 3.88, 1.88], [3.19, 7.66, 7.49], [6.78, 10.0, 5.15], [1.29, 1.02, 0.87], [6.29, 9.5, 10.23], [3.54, 0.75, 8.54], [1.69, 2.45, 4.17]]}}, "density": {"method": "The volume that VASP's r²SCAN+rVV10 gave after the learned potential's quench.", "known_error": "It was 4% from the measured density (root mean square) in 45 oxide glasses and dense films.", "g_per_cm3": 8.1}, "thermal_conductivity": {"method": "Calculated by the harmonic theory of Allen and Feldman, in r²SCAN+rVV10 without spin, by our plane-wave PAW DFT code. That relaxed the cell's atoms again at its volume, to 0.003 eV/Å, and found its force constants by perturbation theory, at 500 eV and Γ. They were interpolated to 4×4×4 wavevectors, with the long-ranged forces of the Born charges. A mode's diffusivity sums its couplings to the others by the heat flux, and we gave that sum's delta function a Gaussian's standard deviation of 1.1 meV, which is four spacings of the lower half of the modes. The modes have Bose–Einstein statistics, and the structure is frozen at every temperature. Anharmonicity, the long free paths of sound waves, any electrons' heat and a film's interfaces are left out.", "known_error": "It usually reads low, and it failed its check on films. For about 55 bulk oxide glasses at room temperature, it gave a median 0.8 of the measured value, and 0.65 to 1.1 for eight in ten. About a quarter of those were measured as diffusivities, which we multiplied by our own heat capacities. For 19 oxide and nitride films the median was 0.8 too, but that range was 0.5 to 1.6, and it predicted the changes between one laboratory's films no better than assuming none. In–Zn and In–Ga–Zn oxides read 0.45 to 0.75, and no oxide of Hf or Zr could be checked. Other temperatures are nearly unchecked, and the cold values can be much lower still, as Si₃N₄'s was at 100 K.", "at_300_k_w_per_m_k": 0.792, "along_x_y_and_z_at_300_k_w_per_m_k": [0.809, 0.786, 0.781], "by_temperature_w_per_m_k": {"100 K": 0.399, "150 K": 0.546, "200 K": 0.656, "250 K": 0.736, "300 K": 0.792, "400 K": 0.863, "500 K": 0.902, "600 K": 0.925}}, "dielectric_response": {"method": "Perturbation theory in r²SCAN+rVV10 by our DFT code, on a shifted 2×2×2 mesh, with the ions' part from the harmonic modes at Γ. One soft mode can dominate that part in a cell.", "known_error": "These weren't themselves checked against measurements. In 356 oxide cells both constants were a median 2% above those of a method in VASP, whose static constant erred by about 25% against measured oxides. That one was 1.6 to 1.8 times too high for five of nine films with much La or Zr, and only 0.4 to 0.6 of the four highest measured constants, those of Nb₂O₅, SrTa₂O₆, LaLuO₃ and a bismuth borate.", "electronic_dielectric_constant": 4.16, "static_dielectric_constant": 18.5, "mean_born_charges_e": {"Hf": 4.84, "O": -2.46, "Y": 3.89}}, "notes_on_the_results": {"remarks": ["1 of the 6 melts showed Bragg peaks at first, and ended amorphous only when cooled again, faster."]}, "run_times": ["r²SCAN+rVV10 relaxation, perturbation theory with a field and Allen–Feldman sums in our DFT code (97 atoms): 749 s on 16 vCPUs (AMD EPYC)."]}